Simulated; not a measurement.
{"fragment": "Ta(HCl)(NH)Cl3", "formula": "TaH2NCl4", "face": "ε-TaN(10-11)", "about": "Part of a network of reactions for the thermal atomic layer deposition of TaN on itself. The slab was cut from the crystal at rev-vdW-DF2's lattice (a = 5.210, c = 2.913 Å), and is 9.2 Å thick, with its lowest 58% of atoms held and N outermost. In rev-vdW-DF2 it had the lowest surface energy of 12 endings with the film's own formula, of 4 low-index faces that aren't polar, each in its smallest cell. In rev-vdW-DF2's tests of this slab with Cl, CO and an adatom, a finer k-mesh than the energies' moved an energy of adsorption by up to 0.02 eV (0.7%), a wider cell (where the site was the same) by 0.006 eV (0.3%), and more held layers by 0.03 eV (1.1%), where the percentages are of those energies' mean size. Vibrations are taken on a rigid slab, so by the reduced mass the stretch of a bond to one of its N, other than H's, can be a quarter or more too low. The film is taken to be this form of the crystal, though it may grow in another, or be amorphous.", "method": "Plane-wave PAW DFT. rev-vdW-DF2 made the structures and vibrations, from starts that learned potentials proposed, and r²SCAN+rVV10, optB88-vdW and RPBE are single points on those structures. optB88-vdW is close kin to rev-vdW-DF2, so their agreement shows little, and RPBE has no dispersion, so it binds large fragments too weakly. A star marks what is adsorbed. Each fragment is alone in its cell on a clean face, where a film that grows is crowded and rough. Energies are electronic, with no zero-point energy unless they say so. The slab is Ta48N48, with its lowest 56 atoms held, in a cell of 1.12 nm² by 27.5 Å, with a dipole correction. Its k-mesh is 2×2 shifted for structures and 3×3 shifted for energies, which are extrapolated from a Gaussian smearing of 0.2 eV. Each energy had a search for lower electronic states. rev-vdW-DF2's also tested for a magnet, and the other methods have spin only where it found one. Free molecules and solids were relaxed in rev-vdW-DF2 too, in cells and meshes of their own, and each method has one cutoff for them and the slab. Atoms count as bonded within 1.22 times the sum of their covalent radii plus 0.1 Å, and hollows of different stacking aren't told apart. Wavenumbers are with the slab held still, so by the reduced mass the stretch of a bond to one of its atoms is too low, by up to about half where that atom is much the lighter.", "search": "The learned potential PET-MAD relaxed 112 starts, which were made by docking it at random sites. It then tried 96 changes to the lowest. Another learned potential relaxed 144 more starts. DFT relaxed 5 of the proposed structures.", "known_errors": ["Against 9 binding energies of H, O and small molecules on Ru, Rh and Ir, derived from measurements, the mean absolute error was 0.33 eV (29% of the mean size) in rev-vdW-DF2, 0.49 (43%) in r²SCAN+rVV10, 0.33 (29%) in optB88-vdW and 0.29 (25%) in RPBE. In rev-vdW-DF2, all of them were too strong. RPBE's error is mostly that of NH₃ and two alkanes, which it binds too weakly or not at all. In rev-vdW-DF2, 7 differences between them of over 0.2 eV (0.61 on average) were 25% off, and 100% had the right sign. So rev-vdW-DF2 missed our pass mark (0.2 eV and 25%, with differences under 50% off and 85% right in sign). Trends between faces are barely tested. No measured case had a halogen, a precursor or a large ligand, or was on Mo or a compound.", "In all 26 whole reactions that were checked against tabulated enthalpies (of metal halides, carbonyls and RuO₄), all four methods put the way from the gaseous precursor to the film too far uphill, by a mean 1.6 to 1.9 eV a molecule (47% to 57% of the mean size). Their spread doesn't show this error, and how it's shared among the steps is unknown.", "A random 75 early fragments were searched again, about three times as hard and from another seed. In rev-vdW-DF2 that found a state over 0.1 eV lower (3% of a mean formation energy) in 6 of them, by at most 0.8 eV. The larger ones among them had had about 50 to 65 starts on PET-MAD, where later ones have 112."], "first_starts_that_became_something_else_on_PET-MAD": {"Ta(NH)Cl3* + Cl* + H*": 34, "Ta(NH)Cl2* + 2 Cl* + H*": 22, "Ta(NH)Cl4* + H*": 11, "Ta(NH)Cl2* + HCl* + Cl*": 8, "others": 28}, "formation_energy_eV": {"reaction": "Ta(solid) + 4 HCl(g) + NH3(g) → Ta(HCl)(NH)Cl3* + 2.5 H2(g)", "rev-vdW-DF2": -6.96, "r²SCAN+rVV10": -7.55, "optB88-vdW": -7.34, "RPBE": -4.85, "range": "2.70 eV, 40% of their mean size (0.59 eV without RPBE)", "signs": "agree"}, "in_rev-vdW-DF2": {"bonded": "Ta to 1 N and 2 Ta; Cl to 1 Ta (×2); N to 2 Ta", "bonds_to_the_slab_Å": {"Ta1–N(s)": [2.03], "Ta1–Ta(s)": [2.86, 2.96], "Cl5–Ta(s)": [2.55], "Cl6–Ta(s)": [2.56], "N7–Ta(s)": [2.15, 2.27]}, "own_bonds_Å": {"Ta1–Cl2": 2.8, "Cl2–H3": 1.3, "Ta1–Cl4": 2.4, "Ta1–Cl5": 2.49, "Ta1–Cl6": 2.54, "Ta1–N7": 2.04, "N7–H8": 1.04}, "bader_charge_e": -0.95, "bader_charges_e": {"Ta1": 1.96, "Cl2": -0.26, "H3": 0.3, "Cl4": -0.61, "Cl5": -0.64, "Cl6": -0.63, "N7": -1.42, "H8": 0.36}, "work_function_eV": {"clean": 4.28, "with_it": 3.98}, "d_band_centre_of_the_bonded_atoms_when_clean_eV": 0.9, "largest_move_of_a_slab_atom_Å": 0.12, "wavenumbers_cm-1": "33 42 59 71 92 109 127 140 143 168 185 222 250 268 278 300 344 403 461 632 743 911 2720 3223", "poses_and_their_eV_above_it_on_the_structures_mesh": [["Ta to 1 N and 2 Ta; Cl to 1 Ta (×2); N to 2 Ta", 0.0], ["Ta to 1 N and 2 Ta; Cl to 2 Ta; N to 1 Ta", 0.24]], "structure_Å": "Ta1 0.00 0.00 1.56; Cl2 -0.45 0.56 4.26; H3 -1.75 0.65 4.27; Cl4 2.15 0.07 2.60; Cl5 -1.03 -2.23 1.98; Cl6 -2.43 0.71 1.74; N7 0.12 1.85 0.71; H8 0.94 2.28 1.18; Ta(s) 0.60 0.78 -1.23; Ta(s) -0.68 -1.85 -0.52; N(s) 1.07 -0.89 0.07; Ta(s) -2.89 0.72 -0.77; Ta(s) -0.69 3.41 -0.51"}, "doubts": ["Some of these results are doubtful; see the notes after them."], "notes_on_the_results": {"doubts": ["In DFT 2 of its 5 starts didn't stay whole, and the lowest of those became Ta(NH)Cl3* + HCl*, so this minimum may be a high and short-lived one, whose energy is no guide to how strongly the face binds it."]}, "run_times": ["a search for a fragment's poses with the learned potential PET-MAD (104 atoms): 1,118 s on 16 vCPUs (AMD EPYC).", "relaxations with a learned potential, and not DFT (104 atoms): 24 s on one shared H100.", "rev-vdW-DF2 relaxation of a slab, 6 runs (96 to 104 atoms): 72 to 2,187 s each on 16 vCPUs (AMD EPYC, Intel Xeon).", "rev-vdW-DF2 single point on a slab, with a search for lower electronic states, 3 runs (96 to 104 atoms): 88 to 674 s each on 16 vCPUs (AMD EPYC, Intel Xeon).", "r²SCAN+rVV10 single point on a slab, with a search for lower electronic states, 2 runs (96 to 104 atoms): 280 to 292 s each on 16 vCPUs (AMD EPYC).", "optB88-vdW single point on a slab, with a search for lower electronic states, 2 runs (96 to 104 atoms): 97 to 127 s each on 16 vCPUs (AMD EPYC, Intel Xeon).", "RPBE single point on a slab, with a search for lower electronic states, 2 runs (96 to 104 atoms): 103 to 301 s each on 16 vCPUs (Intel Xeon).", "rev-vdW-DF2 force constants of an adsorbate by finite differences in the DFT code, 2 runs (104 atoms): 700 to 729 s each on 16 vCPUs (AMD EPYC)."]}